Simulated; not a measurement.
{"formula": "Mg5Pt6Sb", "space_group": "Immm", "property": "relaxed structure and formation energy", "method": {"name": "r²SCAN", "program": "our DFT code", "known_error": "On alloys and other crystals with few anions or none in our tests, it missed measured formation enthalpies by 0.05 eV per atom and volumes by 1.5% on average. Its competing phases and elements may have used any of our builds. Put on one zero, their energies agreed within 0.13 meV per atom in nine of ten, but about one magnetic run in fifty ended in another state."}, "notes": ["A learned potential took the relaxation's first steps, and DFT finished it. No distortion of lower symmetry was looked for, except any that an order of spins or orbitals brings, so the crystal may be unstable against one.", "The values with spin–orbit coupling rest on a further run, with no atom moved. All the others leave it out. In our tests on six compounds, our DFT code and VASP differed by 0.01 eV per atom on average in the coupling's effect on the formation energy.", "The hull is built from a list of measured and predicted phases of these elements, in the same method. Most of those were relaxed by a learned potential and then loosely by DFT, which in a few left the potential's cell as it was.", "In our tests the cohesive energies of 22 transition metals missed by 0.4 eV per atom on average, and a compound carries its elements' errors in proportion.", "The states at the Fermi level are averaged over about 0.1 eV.", "A label such as Mg1 counts that element's sites, in the structure's order.", "The formation energy is relative to hcp Mg, fcc Pt and rhombohedral Sb.", "Our list of phases has no other structure of this formula, so none was compared."], "structure": {"cell": {"a": 4.175, "b": 7.368, "c": 12.461}, "sites": [["Mg", "2a", 0, 0, 0], ["Mg", "4i", 0, 0, 0.3279], ["Mg", "4j", 0.5, 0, 0.1647], ["Pt", "4h", 0, 0.2531, 0.5], ["Pt", "8l", 0, 0.2503, 0.1678], ["Sb", "2d", 0.5, 0, 0.5]], "relaxed_in": "r²SCAN", "before_relaxation": {"source": "a calculated one from the Alexandria database", "space_group": "Immm", "cell": {"a": 4.212, "b": 7.415, "c": 12.584}, "sites": [["Mg", "2a", 0, 0, 0], ["Mg", "4i", 0, 0, 0.3283], ["Mg", "4j", 0.5, 0, 0.1653], ["Pt", "4h", 0, 0.2547, 0.5], ["Pt", "8l", 0, 0.2499, 0.1679], ["Sb", "2d", 0.5, 0, 0.5]]}}, "values": {"formation_energy_eV_per_atom": -0.79, "energy_above_hull_meV_per_atom": 50, "cohesive_energy_eV_per_atom": 4.56, "band_gap_eV": 0.0, "states_at_fermi_level_per_eV_per_atom": 0.25, "unenhanced_sommerfeld_coefficient_mJ_per_K2_per_mol_of_atoms": 0.58, "density_g_per_cm3": 12.25, "volume_Å3_per_atom": 15.97, "magnetic_order": "none", "formation_energy_with_spin_orbit_eV_per_atom": -0.75, "band_gap_with_spin_orbit_eV": 0.0, "states_at_fermi_level_with_spin_orbit_per_eV_per_atom": 0.25, "dimensions_of_bonding": 3, "is_polar": false, "nearest_neighbours_Å": {"Mg–Pt": 2.72, "Pt–Sb": 2.79}, "neighbours": {"Mg1": "8 Pt (4 at 2.77 and 4 at 2.79 Å) and 4 Mg at 2.93 Å [cuboctahedron]", "Mg2": "8 Pt (2 at 2.72, 4 at 2.78 and 2 at 2.84 Å), 2 Mg at 2.91 Å and 2 Sb at 2.99 Å [cuboctahedron]", "Mg3": "8 Pt (2 at 2.74, 2 at 2.78 and 4 at 2.79 Å) and 4 Mg (2 at 2.91 and 2 at 2.93 Å) [cuboctahedron]", "Pt1": "6 Mg (2 at 2.74, 2 at 2.77 and 2 at 2.84 Å), 2 Sb at 2.80 Å and 4 Pt at 2.95 Å [cuboctahedron]", "Pt2": "7 Mg (1 at 2.72, 3 at 2.78 and 3 at 2.79 Å), 1 Sb at 2.79 Å and 4 Pt (2 at 2.93 and 2 at 2.95 Å) [cuboctahedron]", "Sb": "8 Pt (4 at 2.79 and 4 at 2.80 Å) and 4 Mg at 2.99 Å [cuboctahedron]"}, "lowest_mixture_of_other_formulas": [{"formula": "MgPt", "space_group": "P4/mmm", "share_of_atoms": 0.792, "formation_energy_eV_per_atom": -0.912, "structure_is_by_analogy": true}, {"formula": "PtSb2", "space_group": "Pa-3", "share_of_atoms": 0.125, "formation_energy_eV_per_atom": -0.53, "structure_is_from": "the Materials Project"}, {"formula": "MgPt3", "space_group": "Pm-3m", "share_of_atoms": 0.083, "formation_energy_eV_per_atom": -0.625, "structure_is_from": "the Materials Project"}], "energy_above_that_mixture_meV_per_atom": 50}, "notes_on_the_results": {"notes": ["No lower state came from starting with parallel spins."]}, "run_times": {"relaxation_and_ground_state": ["The learned potential PET-MAD, first guess at the structure, which DFT may not use (12 atoms): 18 s on 4 vCPUs (AMD EPYC).", "Our DFT code, r²SCAN single point, 4 runs (12 atoms): from 12 s (192 k-points, light settings) to 23 s (192 k-points, spin-polarised, light settings) on 4 vCPUs (Intel Xeon), summing to 72 s.", "Our DFT code, r²SCAN single point (12 atoms, 480 k-points): 11 s on 16 vCPUs (Intel Xeon).", "Our DFT code, r²SCAN relaxation, 2 runs (12 atoms): 12 s (192 k-points, 7 steps) and 30 s (480 k-points, 4 steps) on 16 vCPUs.", "Our DFT code, r²SCAN single point with band energies (12 atoms, 240 k-points, bands at 193 k-points): 23 s on 16 vCPUs (Intel Xeon).", "Our DFT code, r²SCAN single point with density of states (12 atoms, 135 k-points, 1,080-point k-mesh for the density of states): 9 s on 16 vCPUs (AMD EPYC).", "Our DFT code, r²SCAN+SOC single point with density of states (12 atoms, 135 k-points, 1,080-point k-mesh for the density of states): 31 s on 16 vCPUs (AMD EPYC).", "Together these used 37 vCPU-minutes."]}}